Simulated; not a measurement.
{"formula": "Al9CrO12(BO3)2", "space_group": "P1", "property": "Bader charges", "method": {"name": "r²SCAN+U (U = 1 eV on Cr), with Bader's analysis of the density", "program": "our DFT code", "known_error": "In our tests on over 100 crystals, our DFT code's and VASP's mean charges of an element differed by 0.01 e in the median, and by about 0.3 e at most, in perchlorates, where our DFT code's match a calculation with all the electrons."}, "notes": ["Sites are numbered by element in the order of the structure's list, and are given only where an element's atoms differ by 0.05 e or more.", "A Bader charge is not an oxidation state: in a salt it's usually smaller, and in an alloy it also counts how the atoms share the space.", "Our own script averages the atoms' charges, and gives any maximum of the density on a bond between two like atoms of a non-metal or metalloid to those atoms.", "The remaining notes are on the crystal's structure and ground state.", "In our tests on oxides, the gap in r²SCAN with a U missed measured ones by 0.5 eV on average, and was about as often too wide as too narrow.", "r²SCAN+U can choose the wrong magnetic order, or give one to a crystal that really has none."], "caution": "The crystal's structure or ground state is in some doubt; see the notes after the results.", "structure": {"cell": {"a": 5.722, "b": 7.715, "c": 8.049, "alpha": 90.11, "beta": 110.69, "gamma": 90.12}, "sites": [["Al", "1a", 0, 0, 0], ["Al", "1a", 0.0391, 0.3507, 0.0849], ["Al", "1a", 0.1074, 0.1831, 0.7199], ["Al", "1a", 0.1812, -0.0037, 0.3721], ["Al", "1a", 0.2913, 0.5009, 0.6008], ["Al", "1a", 0.3728, 0.6835, 0.2575], ["Al", "1a", 0.4436, 0.8495, 0.8956], ["Al", "1a", 0.4829, 0.5019, 0.9784], ["Al", "1a", 0.8755, 0.6831, 0.2549], ["Cr", "1a", 0.6043, 0.185, 0.7192], ["B", "1a", 0.7256, 0.9594, 0.4553], ["B", "1a", 0.7537, 0.4642, 0.518], ["O", "1a", 0.0746, 0.8169, 0.1517], ["O", "1a", 0.093, 0.1468, 0.1933], ["O", "1a", 0.1915, 0.9834, 0.8703], ["O", "1a", 0.192, 0.6108, 0.3965], ["O", "1a", 0.2718, 0.1091, 0.5745], ["O", "1a", 0.293, 0.4842, 0.1098], ["O", "1a", 0.3846, 0.6472, 0.7839], ["O", "1a", 0.3991, 0.3193, 0.8266], ["O", "1a", 0.4828, 0.8976, 0.3929], ["O", "1a", 0.5483, 0.7455, 0.1052], ["O", "1a", 0.5729, 0.404, 0.5813], ["O", "1a", 0.6797, 0.9769, 0.8738], ["O", "1a", 0.6931, 0.591, 0.3936], ["O", "1a", 0.7946, 0.0866, 0.5797], ["O", "1a", 0.8058, 0.4834, 0.1051], ["O", "1a", 0.8991, 0.8954, 0.3879], ["O", "1a", 0.9439, 0.2473, 0.8753], ["O", "1a", 0.9935, 0.3991, 0.5836]], "relaxed_in": "r²SCAN+U (U = 1 eV on Cr)", "starting_structure": "a calculated one from the Materials Project"}, "values": {"mean_charges_e": {"Al": 2.59, "Cr": 1.9, "B": 2.43, "O": -1.67}, "charges_of_unlike_sites_e": {"O1": -1.72, "O2": -1.72, "O3": -1.72, "O4": -1.7, "O5": -1.57, "O6": -1.72, "O7": -1.72, "O8": -1.6, "O9": -1.69, "O10": -1.72, "O11": -1.59, "O12": -1.6, "O13": -1.68, "O14": -1.58, "O15": -1.72, "O16": -1.69, "O17": -1.61, "O18": -1.69}, "mean_basin_volumes_Å3": {"Al": 3.4, "Cr": 7.6, "B": 1.7, "O": 15.6}}, "ground_state": {"method": "r²SCAN+U", "program": "our DFT code", "energy_above_hull_meV_per_atom": 7, "magnetic_order": "ferromagnetic", "kind_of_order_is_decided_in_this_method": false}, "notes_on_the_results": {"notes": ["The basins leave out 3% of the cell, where the density is under 0.001 electrons per bohr³.", "The remaining notes are on the crystal's structure and ground state.", "The magnetic order is undecided, since the lowest states are too close to rank with confidence.", "The gap depends on the order: in r²SCAN+U and on the same k-points, another state, with opposed spins and no net moment, has a gap that is 0.10 eV wider."]}, "run_times": {"this_property": ["Our DFT code, r²SCAN+U single point with Bader charges (30 atoms, 150 k-points, spin-polarised): 1.9 min on 16 vCPUs (AMD EPYC)."]}}